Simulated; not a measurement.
{"formula": "CaV2O6", "space_group": "C2/m", "property": "Seebeck coefficient against doping and temperature", "of": {"carriers": "electrons"}, "method": {"name": "Boltzmann equation at a constant relaxation time, on HSE06's bands with spin–orbit coupling, as our own script fitted them to its levels and r²SCAN's", "program": "The DFT code and BoltzTraP2 26.3.1", "known_error": "In our only tests with gaps over 1 eV in r²SCAN, on three oxides and TiCoSb, whose gaps reach 2.2 eV, it fell short of all 14 measured coefficients, typically by a third."}, "notes": ["BoltzTraP2 interpolated the bands from 391 k-points that symmetry leaves distinct, and misses further points near the edges by about 1 meV.", "Each mass is that of one parabolic band with as many electrons and the same conductivity or Seebeck coefficient.", "While one sign of carrier conducts, the coefficient depends on how the relaxation time changes with energy, and not on its length. The second set of values has scattering in proportion to the density of states, which in doped crystals missed measurements by more, nearly always falling short, and sometimes had the wrong sign.", "Doping only moves the Fermi level in the static crystal's bands, which is crude at 10²¹ per cm³. Phonon drag and polarons are left out, and whether the crystal can be so doped or so heated isn't calculated.", "The remaining notes are on the crystal's structure and ground state.", "A crystal with this formula and space group has been made, but this one began from another, predicted structure, and needn't have the same arrangement of atoms.", "In our tests on thirteen oxides of pentavalent V, the gap in r²SCAN was from 13% narrower than the measured one to 30% wider, and more often wider."], "caution": "Some of these results are doubtful; see the notes after them.", "values": {"net_doping_per_cm3": [1e+18, 1e+19, 1e+20, 1e+21], "seebeck_coefficient_microvolt_per_K": {"300 K": [-739, -542, -352, -190], "600 K": [-835, -637, -439, -243], "900 K": [-862, -664, -465, -266]}, "seebeck_coefficient_with_scattering_by_density_of_states_microvolt_per_K": {"300 K": [-595, -398, -208, -69], "600 K": [-739, -541, -345, -165], "900 K": [-804, -606, -408, -216]}, "seebeck_coefficient_by_axis_microvolt_per_K": {"best conducting": {"300 K": [-759, -562, -370, -201], "600 K": [-843, -644, -446, -249], "900 K": [-865, -667, -468, -269]}, "second": {"300 K": [-699, -502, -312, -162], "600 K": [-812, -614, -417, -225], "900 K": [-852, -654, -455, -258]}, "third": {"300 K": [-700, -503, -315, -166], "600 K": [-814, -616, -419, -227], "900 K": [-853, -654, -456, -259]}}, "conductivity_over_relaxation_time_1e18_per_ohm_m_s": {"300 K": [0.011, 0.11, 1.1, 10], "600 K": [0.0083, 0.083, 0.83, 7.9], "900 K": [0.0063, 0.063, 0.63, 6.1]}, "conductivity_over_relaxation_time_by_axis_1e18_per_ohm_m_s": {"best conducting": {"300 K": [0.023, 0.23, 2.3, 22], "600 K": [0.018, 0.18, 1.8, 18], "900 K": [0.014, 0.14, 1.4, 14]}, "second": {"300 K": [0.01, 0.1, 0.95, 7.4], "600 K": [0.0056, 0.056, 0.55, 5.0], "900 K": [0.004, 0.04, 0.39, 3.7]}, "third": {"300 K": [0.0016, 0.016, 0.15, 1.2], "600 K": [0.00089, 0.0089, 0.088, 0.8], "900 K": [0.00063, 0.0063, 0.063, 0.59]}}, "fermi_level_above_the_conduction_band_bottom_eV": {"300 K": [-0.14, -0.08, -0.02, 0.06], "600 K": [-0.37, -0.25, -0.13, 0.0], "900 K": [-0.61, -0.43, -0.25, -0.07]}, "conductivity_mass_in_electron_masses": {"300 K": [2.5, 2.5, 2.5, 2.7], "600 K": [3.4, 3.4, 3.4, 3.6], "900 K": [4.4, 4.4, 4.5, 4.6]}, "seebeck_mass_in_electron_masses": {"300 K": [6.7, 6.7, 7.1, 8.8], "600 K": [7.0, 7.0, 7.0, 6.9], "900 K": [5.8, 5.8, 5.8, 5.6]}, "highest_power_factor_over_relaxation_time_1e10_W_per_m_K2_s": {"300 K": 37, "600 K": 47, "900 K": 43}, "doping_at_that_power_factor_per_cm3": {"300 K": 1e+21, "600 K": 1e+21, "900 K": 1e+21}, "seebeck_coefficient_at_that_power_factor_microvolt_per_K": {"300 K": -190, "600 K": -243, "900 K": -266}, "gap_of_these_bands_eV": 4.12}, "structure": {"cell": {"a": 9.358, "b": 3.579, "c": 7.126, "beta": 111.8}, "sites": [["Ca", "2a", 0, 0, 0], ["V", "4i", 0.1883, 0, 0.6384], ["O", "4i", 0.0308, 0, 0.6928], ["O", "4i", 0.3026, 0, 0.4349], ["O", "4i", 0.3318, 0, 0.8645]], "relaxed_in": "r²SCAN", "starting_structure": "a calculated one from the Alexandria database"}, "ground_state": {"method": "r²SCAN", "program": "dft", "energy_above_hull_meV_per_atom": 7, "magnetic_order": "none"}, "notes_on_the_results": {"notes": ["The bands are r²SCAN's, corrected by a fit to HSE06's own levels at 56 k-points. Near the edges the fit misses a point that is left out of it by about 4 meV, on average.", "The bands have a gap of 4.12 eV, against a gap of 2.96 eV in r²SCAN with spin–orbit coupling.", "Within 0.3 eV of their bottom, the conduction bands have minima at the zone-boundary point k = (1, 0, 0) (one valley), at a point near k = (0.68, 0.33, −0.45) (2 valleys, 0.08 eV higher), at the zone-boundary point k = (0.5, 0.5, 0) (2 valleys, 0.21 eV higher) and at the zone-boundary point k = (1, 0, −0.5) (one valley, 0.26 eV higher). Here k is in the reciprocal axes of the conventional cell. Valleys with a barrier of under 15 meV between them count as one.", "The values without an axis are for grains of all orientations side by side. In so low a symmetry the axes are the conductivity's principal ones, which are found anew at each doping and temperature. It can conduct under 5% as well along the third as it does at best, so the coefficient there is of little use.", "The highest power factor is sought among the dopings of 10¹⁷ to 10²¹ per cm³ that give the coefficient the carriers' own sign, and leave the Fermi level within 0.5 eV of the gap. At 300, 600 and 900 K it is still rising at one of those limits.", "The remaining notes are on the crystal's structure and ground state.", "The crystal lies 7 meV per atom above another structure of this formula, one from the Materials Project in space group C2/m too but 14% larger in volume."]}, "run_times": {"this_property": ["r²SCAN+SOC single point with band energies, 5 runs (9 atoms, 100 k-points): from 6 s (bands at 20 k-points) to 20 s (bands at 151 k-points) on 16 vCPUs (AMD EPYC), summing to 67 s.", "Gaussian-process model of a hybrid's correction to the bands, 3 runs: 2 to 3 s each on 4 vCPUs (AMD EPYC), summing to 8 s.", "HSE06+SOC single point with band energies, 2 runs (9 atoms, 60 k-points, light settings): 42 s (bands at 16 k-points) and 46 s (bands at 20 k-points) on 16 vCPUs (AMD EPYC).", "BoltzTraP2, band interpolation and Boltzmann transport (9 atoms, 11 bands, 391 irreducible k-points): 10 s on 4 vCPUs (AMD EPYC).", "BoltzTraP2, band interpolation and search for valleys (9 atoms, 11 bands, 391 irreducible k-points): 4 s on 4 vCPUs (AMD EPYC).", "Together these used 43 vCPU-minutes."]}}